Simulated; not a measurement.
{"formula": "Hg2V3Br8", "space_group": "C2/m", "property": "plasma frequency and Fermi velocity", "method": {"name": "r²SCAN+U+rVV10 (U = 1 eV on V)", "program": "The DFT code and BoltzTraP2 26.3.1", "known_error": "In our tests on 28 metals, its plasma frequencies missed the measured ones by 13% in the median and were mostly too high, most of all in the magnets Fe and FeSn, at 1.7 and 2.6 times the measured."}, "notes": ["BoltzTraP2 interpolated the bands from 379 irreducible k-points. The sums over the Fermi surface are at 300 K, without spin–orbit coupling. The plasma frequency is Drude's, unscreened. All electrons are taken to have one mean free path λ, which isn't calculated. Correlations that make electrons heavier are left out.", "These figures depend on the U, and this method can leave a real Mott insulator metallic.", "These are the figures of the magnetic order that is given, and can change much with that order.", "The remaining notes are on the crystal's structure and ground state.", "r²SCAN+U+rVV10 can choose the wrong magnetic order, or give one to a crystal that really has none."], "caution": "The crystal's structure or ground state is in some doubt; see the notes after the results.", "values": {"plasma_frequency_eV": 0.38, "rms_fermi_velocity_1e5_m_per_s": 0.81, "resistivity_times_mean_free_path_1e-16_ohm_m2": 315, "lowest_plasma_frequency_eV": 0.21, "highest_plasma_frequency_eV": 0.49, "resistivity_times_mean_free_path_along_best_axis_1e-16_ohm_m2": 233, "resistivity_times_mean_free_path_along_worst_axis_1e-16_ohm_m2": 979, "spin_polarisation_of_current_percent": 80}, "structure": {"cell": {"a": 17.705, "b": 7.414, "c": 6.453, "beta": 93.01}, "sites": [["Hg", "4i", 0.2528, 0, 0.992], ["V", "2a", 0, 0, 0], ["V", "4h", 0, 0.2582, 0.5], ["Br", "4i", 0.0847, 0, 0.3455], ["Br", "4i", 0.4128, 0, 0.6306], ["Br", "8j", 0.0796, 0.2411, 0.8445]], "relaxed_in": "r²SCAN+U+rVV10 (U = 1 eV on V)", "starting_structure": "a calculated one from the Alexandria database"}, "ground_state": {"method": "r²SCAN+U+rVV10", "program": "dft", "energy_above_hull_meV_per_atom": 159, "magnetic_order": "ferromagnetic", "kind_of_order_is_decided_in_this_method": false}, "notes_on_the_results": {"notes": ["The plasma frequency is 0.49 eV along b, 0.38 along c and 0.21 normal to the bc plane, with a root mean square of 0.38.", "The resistivity times λ is 233 × 10⁻¹⁶ Ω m² along b, 237 along c and 979 normal to the bc plane, with a harmonic mean of 315.", "The mean plasma frequency is 0.36 eV for the majority spin and 0.12 eV for the minority spin, which add in squares. In these sums the two spins have 0.26 and 0.02 states per eV and atom, with root-mean-square velocities of 0.79 and 1.06 × 10⁵ m/s. With one relaxation time, the current's spin polarisation is 80%, in favour of the majority spin.", "The remaining notes are on the crystal's structure and ground state.", "The crystal's strongest bonds, judged by their lengths, formed layers before its relaxation, and now form a three-dimensional network.", "The magnetic order is undecided, since the lowest states are too close to rank with confidence.", "The crystal comes out as a metal with its U, which suits insulators: a U favours moments, and an order of charges or orbitals that would open a gap can be missed."]}, "run_times": {"this_property": ["r²SCAN+U+rVV10 single point with band energies, 5 runs (13 atoms, 240 k-points, spin-polarised): from 49 s (bands at 57 k-points) to 1.8 min (bands at 320 k-points) on 16 vCPUs (Intel Xeon), summing to 6.2 min.", "BoltzTraP2, band interpolation and Boltzmann transport, 3 runs (13 atoms, 6 bands): from 2 s (57 irreducible k-points) to 2 s (379 irreducible k-points) on 4 vCPUs (Intel Xeon), summing to 6 s.", "Together these used 99 vCPU-minutes."]}}